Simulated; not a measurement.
{"formula": "In3AlO6", "space_group": "R-3", "property": "quasiparticle band gap", "method": {"name": "G₀W₀ from r²SCAN, without phonons or spin–orbit coupling, but for the values that name the coupling", "program": "dft", "known_error": "In our tests on 25 oxides such as SnO₂, CaO and LaAlO₃, G₀W₀ from r²SCAN missed 12 measured band gaps by 0.4 eV on average, either way, and lay 0.3 above 13 edges of absorption."}, "notes": ["For the gap with spin–orbit coupling, each band edge is moved as the coupling moves it in r²SCAN.", "Excitons absorb light below this gap: by some tens of meV in a covalent semiconductor, by up to several tenths of an eV in an oxide, and by 1 to 4 eV where molecular ions or separate groups, such as NO₂⁻ or VO₄³⁻, hold them.", "The DFT code gives the quasiparticle levels, and our own scripts extrapolate them in plane waves and k-points and interpolate them onto a denser mesh of k-points.", "Coordinates of k are in the reciprocal axes of the conventional cell."], "structure": {"cell": {"a": 8.851, "c": 10.459}, "sites": [["In", "18f", 0.0422, 0.267, 0.2066], ["Al", "3a", 0, 0, 0], ["Al", "3b", 0, 0, 0.5], ["O", "18f", 0.0246, 0.1979, 0.4031], ["O", "18f", 0.0265, 0.1829, 0.8877]], "relaxed_in": "r²SCAN", "starting_structure": "a calculated one from the Alexandria database"}, "values": {"band_gap_eV": 3.81, "gap_type": "indirect", "valence_top_at": "zone-boundary point k = (0.5, 0.5, 0)", "conduction_bottom_at": "Γ", "least_direct_gap_eV": 3.97, "least_direct_gap_at": "Γ", "numerical_error_eV": 0.08, "quasiparticle_weight_at_valence_top": 0.77, "quasiparticle_weight_at_conduction_bottom": 0.84, "gap_between_the_same_states_in_r²SCAN_eV": 2.37, "gap_between_the_same_states_with_bare_exchange_eV": 11.1, "band_gap_with_spin_orbit_eV": 3.82, "least_direct_gap_with_spin_orbit_eV": 3.96}, "ground_state": {"method": "r²SCAN", "program": "dft", "energy_above_hull_meV_per_atom": 25, "band_gap_eV": 2.37, "magnetic_order": "none"}, "notes_on_the_results": {"notes": ["On 32 k-points, with the screening and the empty bands cut off at 100 eV, G₀W₀'s gap is an unconverged 3.36 eV. Extrapolating the mesh, from 16 and 32 points, changes that by 0.00 eV. Extrapolating the basis, by runs with harder PAW files and cutoffs of up to 260 eV on a coarser mesh, and by a remainder that is fitted to higher cutoffs in small cells, changes it by +0.45 eV. The numerical error is about ±0.08 eV, mostly from the basis.", "Spin–orbit coupling changes r²SCAN's gap by under 0.02 eV."]}, "run_times": {"this_property": ["G₀W₀@r²SCAN quasiparticle energies with their ground state, 4 runs (20 atoms): from 13 s (4 k-points, 615 bands, 100 eV screening cutoff) to 48 s (4 k-points, 1,248 bands, 165 eV screening cutoff) on 4 vCPUs (AMD EPYC), summing to 2.1 min.", "G₀W₀@r²SCAN quasiparticle energies with their ground state, 2 runs (20 atoms): 15 s (32 k-points, 615 bands, 100 eV screening cutoff) and 37 s (4 k-points, 2,362 bands, 260 eV screening cutoff) on 16 vCPUs (AMD EPYC).", "r²SCAN single point with band energies, 2 runs (20 atoms, 54 k-points): 11 s (bands at 6 k-points) and 11 s (bands at 1 k-point) on 4 vCPUs (AMD EPYC).", "r²SCAN+SOC single point with band energies (20 atoms, 54 k-points, with a search for the band edges over many further k-points): 16 s on 16 vCPUs (AMD EPYC).", "Together these used 28 vCPU-minutes."]}}